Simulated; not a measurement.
{"formula": "Ag6Zn6Bi", "space_group": "Immm", "property": "relaxed structure and formation energy", "method": {"name": "r²SCAN", "program": "dft", "known_error": "On alloys and other crystals with few anions or none in our tests, it missed measured formation enthalpies by 0.05 eV per atom and volumes by 1.5% on average. Its competing phases and elements may have used any of our builds. Put on one zero, their energies agreed within 0.13 meV per atom in nine of ten, but about one magnetic run in fifty ended in another state."}, "notes": ["A learned potential took the relaxation's first steps, and DFT finished it. No distortion of lower symmetry was looked for, except any that an order of spins or orbitals brings, so the crystal may be unstable against one.", "The values with spin–orbit coupling rest on a further run, with no atom moved. All the others leave it out.", "The hull is built from a list of measured and predicted phases of these elements, in the same method. Most of those were relaxed by a learned potential and then loosely by DFT, which in a few left the potential's cell as it was.", "In our tests the cohesive energies of 22 transition metals missed by 0.4 eV per atom on average, and a compound carries its elements' errors in proportion.", "Without spin–orbit coupling, which lowers free atoms of Tl, Pb, Bi and Po, the cohesive energy is too high.", "The states at the Fermi level are averaged over about 0.1 eV.", "A label such as Ag1 counts that element's sites, in the structure's order.", "The formation energy is relative to fcc Ag, hcp Zn and rhombohedral Bi.", "Our list of phases has no other structure of this formula, so none was compared."], "values": {"formation_energy_eV_per_atom": -0.014, "energy_above_hull_meV_per_atom": 31, "cohesive_energy_eV_per_atom": 2.19, "band_gap_eV": 0.0, "states_at_fermi_level_per_eV_per_atom": 0.26, "unenhanced_sommerfeld_coefficient_mJ_per_K2_per_mol_of_atoms": 0.61, "density_g_per_cm3": 9.48, "volume_Å3_per_atom": 16.82, "magnetic_order": "none", "formation_energy_with_spin_orbit_eV_per_atom": -0.007, "band_gap_with_spin_orbit_eV": 0.0, "states_at_fermi_level_with_spin_orbit_per_eV_per_atom": 0.26, "dimensions_of_bonding": 3, "is_polar": false, "nearest_neighbours_Å": {"Zn–Zn": 2.59, "Ag–Zn": 2.71, "Ag–Ag": 2.74, "Ag–Bi": 3.15}, "neighbours": {"Ag1": "7 Ag (1 at 2.74, 2 at 2.92 and 4 at 3.25 Å), 6 Zn (4 at 2.81 and 2 at 2.82 Å) and 1 Bi at 3.15 Å", "Ag2": "6 Zn (4 at 2.71 and 2 at 2.84 Å), 4 Ag (2 at 2.92 and 2 at 3.05 Å) and 2 Bi at 3.16 Å", "Ag3": "6 Zn (4 at 2.77 and 2 at 2.81 Å), 7 Ag (1 at 2.78, 2 at 3.05 and 4 at 3.25 Å) and 1 Bi at 3.28 Å", "Zn1": "4 Zn at 2.61 Å, 6 Ag (2 at 2.81, 2 at 2.82 and 2 at 2.84 Å) and 2 Bi at 3.40 Å [distorted icosahedron]", "Zn2": "4 Zn (2 at 2.59 and 2 at 2.61 Å), 6 Ag (2 at 2.71, 2 at 2.77 and 2 at 2.81 Å) and 2 Bi at 3.50 Å [distorted icosahedron]", "Bi": "8 Ag (2 at 3.15, 4 at 3.16 and 2 at 3.28 Å) and 12 Zn (4 at 3.40 and 8 at 3.50 Å)"}, "lowest_mixture_of_other_formulas": [{"formula": "Ag6Zn7", "space_group": "R-3m", "share_of_atoms": 0.75, "formation_energy_eV_per_atom": -0.052, "structure_is_from": "Alexandria"}, {"formula": "Ag2Zn", "space_group": "P-62m", "share_of_atoms": 0.173, "formation_energy_eV_per_atom": -0.038, "structure_is_from": "Alexandria"}, {"formula": "Bi", "share_of_atoms": 0.077}], "energy_above_that_mixture_meV_per_atom": 31}, "structure": {"cell": {"a": 5.188, "b": 9.029, "c": 9.337}, "sites": [["Ag", "4g", 0, 0.3483, 0], ["Ag", "4h", 0, 0.3008, 0.5], ["Ag", "4i", 0, 0, 0.3509], ["Zn", "4j", 0.5, 0, 0.2361], ["Zn", "8k", 0.25, 0.25, 0.25], ["Bi", "2a", 0, 0, 0]], "relaxed_in": "r²SCAN", "before_relaxation": {"source": "a calculated one from the Alexandria database", "space_group": "Immm", "cell": {"a": 5.253, "b": 9.154, "c": 9.425}, "sites": [["Ag", "4g", 0, 0.348, 0], ["Ag", "4h", 0, 0.3028, 0.5], ["Ag", "4i", 0, 0, 0.3503], ["Zn", "4j", 0.5, 0, 0.2352], ["Zn", "8k", 0.25, 0.25, 0.25], ["Bi", "2a", 0, 0, 0]]}}, "notes_on_the_results": {"notes": ["No lower state came from starting with parallel spins."]}, "run_times": {"relaxation_and_ground_state": ["The learned potential PET-MAD, first guess at the structure, which DFT may not use (13 atoms): 11 s on 4 vCPUs (Intel Xeon).", "r²SCAN single point, 4 runs (13 atoms): from 14 s (45 k-points, spin-polarised) to 24 s (160 k-points, spin-polarised, light settings) on 4 vCPUs, summing to 75 s.", "r²SCAN single point (13 atoms, 500 k-points): 11 s on 16 vCPUs (AMD EPYC).", "r²SCAN relaxation, 2 runs (13 atoms): 10 s (160 k-points, 5 steps) and 14 s (500 k-points, 4 steps) on 16 vCPUs (AMD EPYC).", "r²SCAN single point with band energies (13 atoms, 256 k-points, bands at 228 k-points): 17 s on 16 vCPUs (AMD EPYC).", "r²SCAN single point with density of states (13 atoms, 108 k-points, 864-point k-mesh for the density of states): 12 s on 16 vCPUs (AMD EPYC).", "r²SCAN+SOC single point with density of states (13 atoms, 108 k-points, 864-point k-mesh for the density of states): 39 s on 16 vCPUs (AMD EPYC).", "Together these used 33 vCPU-minutes."]}}